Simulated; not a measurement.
{"material": "amorphous SiO₂/largely crystalline HfO₂ with an oxide layer of 75% Li and 25% Dy", "family": "dipole layers between amorphous silica and largely crystalline hafnia", "design": {"dopant": "Li", "codopant": "Dy", "share": 25}, "added_cations_1e14_per_cm2": {"Dy": 1.81, "Li": 5.44}, "method": "Learned potentials made this structure. NEP89 quenched the two films, and PET-MAD relaxed them, and then, with every mass set to 25 u, melted the middle of the stack at 5000 K, held it at 3200 K for 4.5 ps, cooled it to 1400 K in 9 ps and then to 100 K, and relaxed it. r²SCAN in our DFT code at 500 eV (PAW, Γ point, dipole correction) then relaxed it for up to 12 steps, towards 0.12 eV/Å. Atoms tagged 0 stayed where the potentials put them, and those tagged 2 moved as one body. The undoped stacks' and crystalline oxides' values were calculated beforehand in our DFT code, with the same PAW files. A threshold shift is the vacuum step of a blank, which is the same stack with a layer of HfO₂, less this stack's. The learned potential is poor for open 4f shells, so it melted Y in place of Dy, and only the DFT relaxation tells the two apart. There Dy is trivalent, with its 4f electrons held in the core, so their levels are left out of the gap.", "check_against_measurements": "This method missed its check: for six elements, differences between mean shifts were 0.32 V off, where 0.25 was allowed and predicting no change gives 0.44. That supports a large change's direction, and not its size. The other quantities are unchecked. Measured with Dy alone, in other stacks: about −0.25 V from a 1 nm cap, of which an unknown share reached the interface (Van Elshocht et al., Journal of Vacuum Science and Technology B 27, 209, 2009). No measured shift was compared for Li.", "limits": "There is no silicon channel, gate metal or fixed charge, and the layer was put at the interface by hand. The potentials have no explicit long-range electrostatics. PET-MAD's energies favour large dipoles more than r²SCAN's do, so it probably exaggerates differences between layers. The slab's free faces can set its gap. The melt's height is fixed by an assumed volume for each oxide, which the added thickness mostly repeats.", "note": "This is one small glass. Its step scatters from glass to glass by 0.6 to 1.2 V, depending on the layer, so only the mean of many is a prediction. A state's shares are as our DFT code divides it among the atoms, and another division would give other shares.", "caution": "Some of these results are doubtful; see the notes after them.", "zero_of_the_shifts": "The blank only adds HfO₂ to HfO₂, which should shift nothing, yet its vacuum step lies 0.26 ± 0.05 V from that of the stack with no layer, for an unknown cause. So the zero of these shifts is unsure by about that much, and those from the blank were mostly more negative than the measured ones.", "threshold_shift_of_all_cells_V": {"mean": -0.707, "standard_error": 0.075, "cells": 128, "mean_from_the_stack_with_no_layer": -0.443}, "r2SCAN": {"vacuum_step_hafnia_less_silica_eV": -0.201, "slab_gap_eV": 4.306, "highest_filled_state_shares": {"O": 0.94, "Si": 0.0, "Hf": 0.04, "Li": 0.0, "Dy": 0.01}, "lowest_empty_state_shares": {"O": 0.67, "Si": 0.2, "Hf": 0.07, "Li": 0.06, "Dy": 0.01}, "threshold_shift_V": -0.566, "largest_force_left_eV_per_angstrom": 0.114, "dopants": {"Dy": {"effective_coordination_number": 5.26, "oxygen_bond_angstrom": 2.22, "share_of_its_oxygens_on_Si": 0.58, "share_of_its_oxygens_on_Hf": 0.5}, "Li": {"effective_coordination_number": 3.06, "oxygen_bond_angstrom": 1.918, "share_of_its_oxygens_on_Si": 0.59, "share_of_its_oxygens_on_Hf": 0.53}}, "Si_O_Si_bridges": 43, "oxygens_on_one_Si": 10, "O_O_bonds": 0}, "structure_from_the_learned_potentials": {"cell_angstrom": [10.5, 10.5, 28.0], "elements": "O Si Si O O Si Si O O Si O O O O O O Si Si O O O O O Si O O O O O Si O O Si Si Si O O O O O Si O Si O O Si O Si O O O O O O Si Si Si O Si O Si O O O O O Si Si Si O O O O O Hf O O O O O Hf O Hf O Hf O O O O Hf O O O O O Hf O Hf Hf O Hf O O Hf Hf O O O O Hf O O Hf O O Hf Hf O Hf Hf O Hf Hf O O O Hf O O O O Hf O Hf O O Hf Hf O O O O O O Li Li O Li O O O O Li Li O Dy Dy Li", "tags": "10001001011011011111001100001111101001110010110010011001110010110010011122221221212122121122222112222121121211221221121211111121211221122211111111111111111111", "positions_angstrom": [[1.89, 3.086, 14.325], [0.858, 0.258, 6.61], [0.683, 7.931, 6.262], [0.767, 7.976, 7.892], [4.033, 2.154, 12.758], [5.648, 7.048, 6.517], [1.409, 3.101, 6.675], [5.315, 4.615, 12.134], [6.904, 7.275, 5.464], [5.373, 0.15, 15.521], [0.039, 9.818, 12.071], [8.52, 2.298, 8.138], [4.097, 1.952, 7.973], [5.184, 0.185, 11.51], [2.857, 6.079, 7.982], [5.504, 10.091, 17.14], [2.436, 6.51, 12.102], [3.725, 1.011, 11.706], [1.639, 7.848, 12.603], [1.846, 8.938, 10.264], [10.346, 3.455, 6.417], [1.143, 9.414, 5.728], [10.445, 3.657, 12.668], [9.3, 9.369, 11.072], [4.306, 6.373, 5.861], [8.108, 4.556, 6.916], [7.948, 8.412, 7.549], [8.141, 2.042, 5.664], [9.005, 7.798, 11.246], [7.786, 2.685, 9.551], [8.665, 5.305, 11.802], [2.136, 6.035, 10.6], [5.211, 6.048, 11.486], [8.178, 8.204, 5.928], [6.543, 0.093, 10.656], [1.36, 10.481, 8.133], [1.685, 6.778, 5.734], [2.98, 1.495, 10.349], [6.355, 9.437, 9.536], [2.753, 10.28, 12.351], [8.206, 0.493, 6.218], [6.148, 6.028, 7.665], [8.887, 3.754, 12.208], [6.993, 0.261, 7.313], [0.136, 4.98, 15.092], [1.571, 9.303, 11.829], [1.627, 2.932, 8.262], [8.802, 3.104, 6.741], [9.908, 9.556, 9.583], [5.395, 8.51, 7.246], [6.852, 3.969, 9.167], [8.76, 2.905, 10.797], [4.636, 6.187, 9.965], [9.749, 0.4, 6.732], [2.838, 5.842, 6.388], [3.066, 2.499, 9.004], [8.103, 6.502, 10.899], [6.606, 6.876, 11.408], [6.639, 9.308, 7.981], [1.596, 1.596, 6.042], [0.831, 4.204, 13.878], [2.412, 4.269, 6.102], [4.013, 6.883, 12.351], [6.716, 1.506, 9.865], [9.667, 7.594, 5.739], [8.064, 9.692, 5.223], [3.249, 5.53, 9.463], [0.899, 9.18, 8.983], [7.376, 5.182, 8.233], [8.211, 6.105, 9.306], [1.934, 5.394, 13.226], [3.43, 3.96, 9.656], [4.635, 6.618, 20.965], [4.305, 8.368, 22.776], [3.156, 10.118, 22.35], [7.114, 4.868, 22.73], [8.536, 4.799, 18.804], [9.558, 8.371, 22.773], [7.156, 10.122, 20.771], [6.381, 1.278, 15.029], [0.492, 1.368, 21.244], [0.809, 0.717, 16.058], [5.749, 4.868, 21.252], [0.285, 8.506, 15.692], [3.159, 3.118, 22.348], [1.861, 4.874, 22.726], [3.341, 6.332, 16.641], [7.162, 6.612, 20.769], [6.343, 3.419, 16.956], [7.284, 10.071, 18.64], [4.632, 3.118, 20.957], [4.631, 10.121, 20.966], [9.884, 6.622, 20.961], [1.86, 1.368, 22.716], [9.557, 4.874, 22.777], [4.118, 10.283, 18.841], [5.921, 6.623, 17.037], [8.412, 6.619, 22.354], [5.747, 1.371, 21.255], [9.555, 1.364, 22.772], [8.411, 3.12, 22.359], [3.32, 8.51, 18.074], [1.907, 3.122, 20.764], [2.198, 3.183, 18.714], [4.768, 4.712, 16.962], [7.162, 3.119, 20.772], [2.916, 1.155, 18.253], [9.883, 3.122, 20.968], [0.577, 1.624, 19.177], [10.026, 1.41, 17.581], [9.877, 10.119, 20.955], [7.116, 8.368, 22.722], [10.04, 4.789, 17.352], [1.907, 10.116, 20.763], [1.911, 6.618, 20.764], [7.345, 3.19, 18.625], [7.287, 6.482, 18.575], [4.301, 1.373, 22.776], [4.536, 8.03, 16.456], [3.159, 6.618, 22.351], [3.802, 0.643, 15.424], [2.393, 1.969, 15.901], [2.25, 6.658, 18.616], [8.274, 8.297, 18.813], [3.468, 3.186, 17.041], [8.924, 3.021, 16.994], [0.498, 4.873, 21.249], [0.728, 4.787, 19.075], [1.864, 8.37, 22.721], [8.807, 6.498, 17.085], [0.837, 6.45, 17.202], [8.41, 10.118, 22.352], [7.113, 1.373, 22.731], [9.924, 8.153, 17.512], [5.764, 8.644, 19.185], [4.304, 4.864, 22.771], [0.496, 8.372, 21.246], [5.745, 8.37, 21.252], [0.939, 3.116, 17.092], [5.714, 1.106, 19.177], [5.998, 4.857, 19.094], [8.277, 1.349, 18.806], [9.028, 10.079, 17.15], [0.684, 8.168, 19.063], [3.412, 4.01, 13.472], [9.9, 10.053, 15.321], [4.697, 4.384, 14.983], [7.565, 2.553, 15.777], [5.516, 9.156, 14.887], [7.936, 3.227, 13.36], [3.102, 8.36, 15.086], [3.301, 4.941, 18.801], [1.872, 9.634, 15.75], [4.14, 8.836, 13.587], [7.959, 10.245, 11.397], [1.594, 6.86, 15.199], [5.799, 3.099, 13.673], [5.768, 1.703, 7.911]]}, "structure_after_r2SCAN": {"cell_angstrom": [10.5, 10.5, 28.0], "elements": "O Si Si O O Si Si O O Si O O O O O O Si Si O O O O O Si O O O O O Si O O Si Si Si O O O O O Si O Si O O Si O Si O O O O O O Si Si Si O Si O Si O O O O O Si Si Si O O O O O Hf O O O O O Hf O Hf O Hf O O O O Hf O O O O O Hf O Hf Hf O Hf O O Hf Hf O O O O Hf O O Hf O O Hf Hf O Hf Hf O Hf Hf O O O Hf O O O O Hf O Hf O O Hf Hf O O O O O O Li Li O Li O O O O Li Li O Dy Dy Li", "tags": "10001001011011011111001100001111101001110010110010011001110010110010011122221221212122121122222112222121121211221221121211111121211221122211111111111111111111", "positions_angstrom": [[2.062, 3.072, 14.14], [0.858, 0.258, 6.61], [0.683, 7.931, 6.262], [0.767, 7.976, 7.892], [4.197, 2.21, 12.642], [5.648, 7.048, 6.517], [1.409, 3.101, 6.675], [5.482, 4.607, 12.039], [6.904, 7.275, 5.464], [5.642, 0.145, 15.272], [0.073, 9.811, 12.075], [8.52, 2.298, 8.138], [4.097, 1.987, 7.914], [5.189, 0.123, 11.486], [2.857, 6.079, 7.982], [5.72, 10.111, 16.892], [2.535, 6.546, 12.017], [3.778, 1.036, 11.672], [1.754, 7.872, 12.56], [1.866, 8.96, 10.248], [10.346, 3.455, 6.417], [1.143, 9.414, 5.728], [10.568, 3.666, 12.54], [9.336, 9.376, 11.073], [4.306, 6.373, 5.861], [8.108, 4.556, 6.916], [7.948, 8.412, 7.549], [8.141, 2.042, 5.664], [9.084, 7.797, 11.209], [7.79, 2.691, 9.561], [8.745, 5.326, 11.76], [2.192, 6.097, 10.523], [5.314, 6.037, 11.412], [8.178, 8.204, 5.928], [6.57, 0.08, 10.664], [1.36, 10.481, 8.133], [1.685, 6.778, 5.734], [3.031, 1.496, 10.304], [6.382, 9.434, 9.533], [2.75, 10.366, 12.323], [8.206, 0.493, 6.218], [6.148, 6.028, 7.665], [8.987, 3.788, 12.189], [6.993, 0.261, 7.313], [0.312, 4.983, 14.942], [1.616, 9.335, 11.816], [1.627, 2.932, 8.262], [8.802, 3.104, 6.741], [9.917, 9.587, 9.576], [5.395, 8.51, 7.246], [6.852, 3.969, 9.167], [8.762, 2.906, 10.805], [4.711, 6.157, 9.899], [9.749, 0.4, 6.732], [2.838, 5.842, 6.388], [3.084, 2.506, 8.981], [8.173, 6.512, 10.861], [6.677, 6.914, 11.337], [6.639, 9.308, 7.981], [1.596, 1.596, 6.042], [0.996, 4.192, 13.739], [2.412, 4.269, 6.102], [4.119, 6.887, 12.255], [6.734, 1.498, 9.875], [9.667, 7.594, 5.739], [8.064, 9.692, 5.223], [3.299, 5.532, 9.436], [0.899, 9.18, 8.983], [7.376, 5.182, 8.233], [8.253, 6.097, 9.269], [2.068, 5.39, 13.084], [3.445, 3.962, 9.637], [4.914, 6.64, 20.708], [4.584, 8.39, 22.519], [3.435, 10.14, 22.093], [7.393, 4.89, 22.473], [8.768, 4.792, 18.549], [9.837, 8.393, 22.516], [7.435, 10.143, 20.513], [6.668, 1.263, 14.804], [0.772, 1.39, 20.987], [1.065, 0.71, 15.821], [6.028, 4.889, 20.994], [0.57, 8.514, 15.467], [3.438, 3.14, 22.091], [2.14, 4.895, 22.469], [3.589, 6.391, 16.482], [7.441, 6.634, 20.511], [6.6, 3.494, 16.597], [7.559, 10.086, 18.394], [4.911, 3.14, 20.7], [4.91, 10.143, 20.708], [10.162, 6.644, 20.703], [2.139, 1.39, 22.459], [9.836, 4.895, 22.52], [4.357, 10.313, 18.605], [6.184, 6.646, 16.797], [8.691, 6.64, 22.096], [6.026, 1.392, 20.998], [9.834, 1.386, 22.515], [8.69, 3.141, 22.101], [3.582, 8.541, 17.872], [2.186, 3.144, 20.507], [2.439, 3.21, 18.468], [4.981, 4.762, 16.8], [7.442, 3.141, 20.515], [3.157, 1.153, 17.93], [10.162, 3.144, 20.711], [0.848, 1.635, 18.923], [10.28, 1.42, 17.34], [10.156, 10.14, 20.698], [7.395, 8.39, 22.465], [10.282, 4.795, 17.122], [2.186, 10.137, 20.506], [2.19, 6.64, 20.506], [7.565, 3.184, 18.31], [7.56, 6.496, 18.319], [4.58, 1.395, 22.519], [4.819, 8.063, 16.26], [3.438, 6.639, 22.094], [4.088, 0.676, 15.132], [2.655, 1.948, 15.708], [2.511, 6.7, 18.39], [8.54, 8.31, 18.575], [3.727, 3.206, 16.823], [9.17, 3.026, 16.752], [0.777, 4.894, 20.992], [0.99, 4.796, 18.832], [2.143, 8.392, 22.463], [9.063, 6.516, 16.849], [1.082, 6.467, 16.996], [8.689, 10.14, 22.095], [7.392, 1.394, 22.474], [10.187, 8.168, 17.281], [6.028, 8.678, 18.919], [4.582, 4.886, 22.514], [0.776, 8.394, 20.988], [6.024, 8.391, 20.995], [1.186, 3.113, 16.854], [5.975, 1.151, 18.907], [6.244, 4.854, 18.814], [8.539, 1.367, 18.556], [9.278, 10.082, 16.905], [0.953, 8.203, 18.823], [3.555, 4.012, 13.244], [10.168, 10.057, 15.111], [4.767, 4.521, 14.792], [7.942, 2.651, 15.389], [5.807, 9.145, 14.658], [8.092, 3.327, 13.411], [3.382, 8.371, 14.885], [3.561, 4.966, 18.578], [2.133, 9.649, 15.454], [4.455, 8.747, 13.4], [7.983, 10.229, 11.402], [1.874, 6.858, 15.032], [5.922, 3.151, 13.697], [5.773, 1.717, 7.882]]}, "notes_on_the_results": {"known_limit": "Where our DFT code holds a lanthanide's 4f shell in the core, it uses pslibrary's PAW files with an added f projector. That projector was set by agreement with VASP, so a repeat in VASP isn't wholly independent. "}, "run_times": ["melt and quench of 2 cells with the learned potential PET-MAD, 64 runs (158 atoms): 2,567 to 4,824 s each on 4 vCPUs (AMD EPYC, Intel Xeon).", "r²SCAN relaxation in our DFT code, 128 runs (158 atoms): 110 to 700 s each on 16 vCPUs (AMD EPYC, Intel Xeon).", "HSE06 single point in our DFT code, 4 runs (158 atoms): 462 to 659 s each on 16 vCPUs (AMD EPYC)."]}